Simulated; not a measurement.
{"formula": "Zn2(SO3)(SO4)", "space_group": "P-1", "property": "lattice thermal conductivity", "of": {"temperature_K": 300}, "method": {"name": "the phonons' Boltzmann equation with three-phonon, four-phonon and isotope scattering, and wave-like tunnelling between branches, on forces from r²SCAN", "program": "The DFT code, phono3py 4.13 and FourPhonon 1.3, with our own scripts for the force constants", "known_error": "In our test of r²SCAN near 300 K on 7 crystals with such strongly damped phonons, it was typically a factor of 1.4 from the measured value, and mostly too low."}, "notes": ["The crystal is taken as perfectly ordered, and any mixing of its elements on one kind of site, as in a solid solution, would usually lower the conductivity, and greatly if their masses differ widely.", "The conductivity is a mean over directions, for the perfect lattice as it is at 0 K, whether or not that survives to this temperature.", "The force constants were fitted to the forces in 142 randomly displaced supercells, with Born charges found by perturbation theory with r²SCAN.", "The strongest bonds set the cubic forces' share, which says little of a loosely held atom.", "The carriers' medians are weighted by the heat that each mode carries, and that of the free path needn't be the product of the other two. These medians follow whichever modes still carry the heat, so more scattering can raise them.", "Branches are counted from the lowest at each wavevector.", "The phonons' mesh has 315 wavevectors, and a listed mode's share of the heat is that of all its equivalent wavevectors together. The modes nearest Γ also stand for the longer waves that the mesh misses, so their shares, and those of the lowest frequencies, depend on the mesh. The four-phonon rates are sampled at random, so the lifetime and share of a mode that is scattered mostly that way can be far off.", "Tunnelling between branches is in the conductivity, and is left out of the shares of the heat and of the medians.", "An element's sites are numbered in the order in which the structure lists them.", "Wavevectors q are in the reciprocal axes of the conventional cell.", "The remaining notes are on the crystal's structure and ground state.", "The gap in r²SCAN is typically 20 to 30% too narrow, by our tests."], "caution": "Some of these results are doubtful; see the notes after them.", "values": {"conductivity_W_per_m_K": 1.7, "conductivity_by_axis_W_per_m_K": {"a": 1.3, "b": 1.7, "c": 2.0}, "principal_conductivities_W_per_m_K": [1.1, 1.9, 2.1], "isotopically_pure_conductivity_W_per_m_K": 1.7, "conductivity_in_100_nm_grains_W_per_m_K": 1.4, "conductivity_by_axis_within_one_100_nm_grain_W_per_m_K": {"a": 1.1, "b": 1.4, "c": 1.7}, "frequency_below_which_heat_is_carried_in_100_nm_grains_cm-1": {"50%": 51, "90%": 267}, "percent_of_heat_by_the_lowest_three_branches_in_100_nm_grains": 66, "lattice_thermal_diffusivity_mm2_per_s": 0.73, "isochoric_heat_capacity_MJ_per_m3_K": 2.3, "heat_carriers": {"median_free_path_nm": 21, "median_speed_km_per_s": 2.6, "median_lifetime_ps": 6.2, "percent_of_heat_capacity_that_carries_half_the_heat": 0.38}, "frequency_below_which_heat_is_carried_cm-1": {"50%": 45, "90%": 209}, "percent_of_heat_by_frequency_cm-1": {"0 to 100": 79, "100 to 200": 11, "200 to 300": 4, "300 to 400": 1, "400 to 500": 0, "500 to 600": 0, "over 600": 5}, "percent_of_heat_by_branch": {"1": 22, "2": 30, "3": 22, "4": 1, "5": 2, "6": 1, "7 to 66": 22}, "modes_that_carry_the_most_heat": [{"branch": 3, "at": "q = (0, 0, 1/5)", "equivalent_wavevectors": 2, "frequency_cm-1": 48, "speed_km_per_s": 5.9, "lifetime_ps": 11, "percent_of_heat": 5.1}, {"branch": 3, "at": "q = (0, 1/7, 0)", "equivalent_wavevectors": 2, "frequency_cm-1": 45, "speed_km_per_s": 5.1, "lifetime_ps": 10, "percent_of_heat": 3.9}, {"branch": 2, "at": "q = (1/9, 0, 0)", "equivalent_wavevectors": 2, "frequency_cm-1": 19, "speed_km_per_s": 3.4, "lifetime_ps": 28, "percent_of_heat": 3.7}, {"branch": 2, "at": "q = (0, 1/7, 1/5)", "equivalent_wavevectors": 2, "frequency_cm-1": 33, "speed_km_per_s": 3.1, "lifetime_ps": 27, "percent_of_heat": 3.7}, {"branch": 1, "at": "q = (0, 0, 1/5)", "equivalent_wavevectors": 2, "frequency_cm-1": 19, "speed_km_per_s": 2.6, "lifetime_ps": 36, "percent_of_heat": 3.4}, {"branch": 3, "at": "q = (1/9, 0, 0)", "equivalent_wavevectors": 2, "frequency_cm-1": 33, "speed_km_per_s": 5.0, "lifetime_ps": 10, "percent_of_heat": 3.0}, {"branch": 2, "at": "q = (0, 1/7, 0)", "equivalent_wavevectors": 2, "frequency_cm-1": 25, "speed_km_per_s": 3.2, "lifetime_ps": 13, "percent_of_heat": 2.1}, {"branch": 1, "at": "q = (0, 1/7, 1/5)", "equivalent_wavevectors": 2, "frequency_cm-1": 25, "speed_km_per_s": 2.6, "lifetime_ps": 20, "percent_of_heat": 1.9}], "heat_capacity_weighted_anharmonic_linewidth_percent_of_frequency": 4.7, "cubic_forces_at_classical_thermal_displacements_percent_of_harmonic": 13, "four_phonon_percent_of_heat_carrying_phonons_scattering": 23, "tunnelling_percent_of_conductivity": 24}, "structure": {"cell": {"a": 5.606, "b": 5.762, "c": 9.116, "alpha": 75.12, "beta": 73.52, "gamma": 84.88}, "sites": [["Zn", "2i", 0.1187, 0.2476, 0.016], ["Zn", "2i", 0.2245, 0.1015, 0.534], ["S", "2i", 0.0064, 0.5241, 0.6906], ["S", "2i", 0.4826, 0.9539, 0.8113], ["O", "2i", 0.0268, 0.796, 0.5985], ["O", "2i", 0.0813, 0.5339, 0.8433], ["O", "2i", 0.2098, 0.9787, 0.9001], ["O", "2i", 0.2267, 0.3972, 0.6024], ["O", "2i", 0.387, 0.832, 0.2092], ["O", "2i", 0.408, 0.2626, 0.1034], ["O", "2i", 0.4747, 0.9124, 0.6554]], "relaxed_in": "r²SCAN", "starting_structure": "a calculated one from the Alexandria database"}, "ground_state": {"method": "r²SCAN", "program": "dft", "energy_above_hull_meV_per_atom": 99, "magnetic_order": "none"}, "notes_on_the_results": {"notes": ["The direction of the lowest principal value lies 29° from the normal to b and c.", "The conductivity would be 27% higher without four-phonon scattering, and unchanged in the relaxation-time approximation.", "Our own correction for the longest sound waves, which phono3py's mesh samples poorly, gives 15% of the conductivity.", "The grains' walls are taken to scatter every phonon. The conductivity in grains includes 0.40 W/(m K) of tunnelling, which was calculated again with the walls' scattering added to the modes' widths. The values by axis within one grain include tunnelling.", "Tunnelling isn't calculated again for the mean values without four-phonon scattering and with one isotope of each element, but is held at 0.40 W/(m K).", "By the fitted force constants, the lowest optical mode at Γ is 70 cm⁻¹, with 54% of its kinetic energy on Zn (30% on Zn1 and 24% on Zn2) and 38% on O (10% on O6 and 10% on O4); and the lowest mode of the waves that double the cell, at q = (0, 0, 1/2), is 44 cm⁻¹, with 45% of its kinetic energy on Zn (45% on Zn2), 37% on O (14% on O4) and 18% on S (14% on S1). A mode can be low because its atoms are heavy, so these shares needn't show which atom is held most loosely.", "At 300 K its phonons are strongly damped. Heat then also shifts their frequencies, which is left out, and can change the value by a third or more.", "A separate calculation of its harmonic spectrum, by frozen waves, found no imaginary mode at its own wavevectors."]}, "run_times": {"this_property": ["Drawing of randomly displaced supercells: 3 s on 4 vCPUs (AMD EPYC).", "r²SCAN single point, 34 runs: from 20 s to 28 s (both of those: 66 atoms, 4 k-points) on 4 vCPUs (Intel Xeon), summing to 14 min.", "r²SCAN single point, 112 runs: from 4 s (110 atoms, 2 k-points) to 26 s (88 atoms, 2×2×2 k-mesh) on 16 vCPUs, summing to 25 min.", "r²SCAN DFPT permittivity and Born charges with their ground state (22 atoms, 40 k-points, further k-points of its own for the field's response): 27 s on 16 vCPUs (Intel Xeon).", "phono3py and FourPhonon, phonon Boltzmann transport with three-phonon scattering and randomly sampled four-phonon processes, after a fit of force constants to given forces (22 atoms, 315 three-phonon q-points): 19 min on 16 vCPUs (AMD EPYC).", "Together these used 13 vCPU-hours."]}}